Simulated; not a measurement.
{"formula": "Rh2Pd", "space_group": "P-3m1", "property": "relaxed structure and formation energy", "method": {"name": "r²SCAN", "program": "dft", "known_error": "On alloys and other crystals with few anions or none in our tests, it missed measured formation enthalpies by 0.05 eV per atom and volumes by 1.5% on average. Its competing phases and elements may have used any of our builds. Put on one zero, their energies agreed within 0.13 meV per atom in nine of ten, but about one magnetic run in fifty ended in another state."}, "notes": ["A learned potential took the relaxation's first steps, and DFT finished it. No distortion of lower symmetry was looked for, except any that an order of spins or orbitals brings, so the crystal may be unstable against one.", "The hull is built from a list of measured and predicted phases of these elements, in the same method. Most of those were relaxed by a learned potential and then loosely by DFT, which in a few left the potential's cell as it was.", "In our tests the cohesive energies of 22 transition metals missed by 0.4 eV per atom on average, and a compound carries its elements' errors in proportion.", "The states at the Fermi level are averaged over about 0.1 eV.", "The formation energy is relative to fcc Rh and fcc Pd (ferromagnetic in r²SCAN, unlike the real metal; the moments lower that metal by about 10 meV per Pd atom).", "Our list of phases has no other structure of this formula, so none was compared."], "structure": {"cell": {"a": 2.712, "c": 6.644}, "sites": [["Rh", "2d", "1/3", "2/3", 0.3396], ["Pd", "1a", 0, 0, 0]], "relaxed_in": "r²SCAN", "before_relaxation": {"source": "a calculated one from the Alexandria database", "space_group": "P-3m1", "cell": {"a": 2.737, "c": 6.723}, "sites": [["Rh", "2d", "1/3", "2/3", 0.3389], ["Pd", "1a", 0, 0, 0]]}}, "values": {"formation_energy_eV_per_atom": 0.061, "energy_above_hull_meV_per_atom": 61, "cohesive_energy_eV_per_atom": 4.93, "band_gap_eV": 0.0, "states_at_fermi_level_per_eV_per_atom": 1.63, "unenhanced_sommerfeld_coefficient_mJ_per_K2_per_mol_of_atoms": 3.84, "density_g_per_cm3": 12.25, "volume_Å3_per_atom": 14.11, "magnetic_order": "none", "dimensions_of_bonding": 3, "is_polar": false, "nearest_neighbours_Å": {"Rh–Rh": 2.64, "Pd–Pd": 2.71}, "neighbours": {"Rh": "9 Rh (3 at 2.64 and 6 at 2.71 Å) and 3 Pd at 2.75 Å [cuboctahedron]", "Pd": "6 Pd at 2.71 Å and 6 Rh at 2.75 Å [cuboctahedron]"}, "lowest_mixture_of_other_formulas": [{"formula": "Rh", "share_of_atoms": 0.667}, {"formula": "Pd", "share_of_atoms": 0.333}], "energy_above_that_mixture_meV_per_atom": 61}, "notes_on_the_results": {"notes": ["Weak moments appear on a coarse mesh of k-points, but not on the finest."]}, "run_times": {"relaxation_and_ground_state": ["The learned potential PET-MAD, first guess at the structure, which DFT may not use (3 atoms): 11 s on 4 vCPUs (Intel Xeon).", "r²SCAN single point, 15 runs: from 5 s (3 atoms, 882 k-points, light settings) to 19 s (6 atoms, 576 k-points, spin-polarised, light settings) on 4 vCPUs (AMD EPYC), summing to 2.8 min.", "r²SCAN relaxation, 2 runs (3 atoms, 1,125 k-points, spin-polarised): 17 s (5 steps) and 19 s (4 steps) on 4 vCPUs (AMD EPYC).", "r²SCAN relaxation, 3 runs (3 atoms, 4,608 k-points, 5 steps): from 13 s to 22 s (spin-polarised) on 16 vCPUs (AMD EPYC), summing to 57 s.", "r²SCAN single point with band energies (3 atoms, 1,125 k-points, bands at 449 k-points): 10 s on 4 vCPUs (AMD EPYC).", "Together these used 30 vCPU-minutes."]}}